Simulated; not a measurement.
{"formula": "CaMoSiO5", "space_group": "C2/c", "property": "vacancy", "of": {"defect": "O vacancy", "charge": 0}, "method": {"name": "r²SCAN+U (U = 2.7 eV on Mo) supercell, relaxed in a fixed cell", "program": "dft", "known_error": ""}, "notes": ["Only the neutral defect was calculated, though in a crystal with a gap a charged one may cost less.", "An element's sites are numbered in the order in which the structure lists them.", "The remaining notes are on the crystal's structure and ground state.", "The gap in r²SCAN+U may be too narrow, but a U on Mo or W can also open a gap in a crystal that is really a metal.", "r²SCAN+U can choose the wrong magnetic order, or give one to a crystal that really has none."], "values": {"formation_energy_with_its_atom_put_in_its_element_eV": null, "element_as": null, "change_of_net_moment_muB": null}, "structure": {"cell": {"a": 6.664, "b": 8.866, "c": 7.207, "beta": 114.07}, "sites": [["Ca", "4e", 0, 0.3335, 0.25], ["Mo", "4a", 0, 0, 0], ["Si", "4e", 0, 0.681, 0.25], ["O", "4e", 0, 0.0755, 0.25], ["O", "8f", 0.109, 0.2167, 0.6261], ["O", "8f", 0.1786, 0.4346, 0.9099]], "relaxed_in": "r²SCAN+U (U = 2.7 eV on Mo)", "starting_structure": "a calculated one from the Alexandria database"}, "ground_state": {"method": "r²SCAN+U", "program": "dft", "energy_above_hull_meV_per_atom": 18, "magnetic_order": "antiferromagnetic"}, "notes_on_the_results": {"notes": ["Its energy isn't settled. It changes the moments of atoms over 5.1 Å away by up to 0.4 μB, so the supercell has left the crystal's magnetic state. In a supercell of 96 atoms that repeats every 11.1 Å, the calculation gave 4.43 eV for the vacancy on O1, against O₂'s fitted energy. The cell's net moment changed by 2.00 μB. A lone vacancy's energy in this crystal may be very different, so nothing here counts as a value. A learned potential (PET-OMat) gave DFT its first guess."]}, "run_times": {"this_property": ["The learned potential PET-OMat, relaxations of a supercell with a vacancy (95 atoms, 3 defect positions): 1.8 min on 16 vCPUs (AMD EPYC).", "r²SCAN+U relaxation in a fixed cell, 4 runs (8 k-points, spin-polarised): from 4.0 min (96 atoms, 9 steps) to 5.6 min (95 atoms, 18 steps) on 16 vCPUs (AMD EPYC), summing to 20 min.", "r²SCAN+U single point, 3 runs (spin-polarised): from 14 s (32 atoms, 24 k-points) to 5.0 min (95 atoms, 48 k-points) on 16 vCPUs (AMD EPYC), summing to 5.6 min.", "Together these used 7.3 vCPU-hours.", "Its runs, timed or not, include those on the perfect crystal, but not any shared ones behind its element's energy."]}}